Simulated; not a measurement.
{"formula": "Si", "space_group": "Fd-3m", "property": "point defect", "of": {"defect": "Pt on Si's site"}, "method": {"name": "r²SCAN supercell at one k-point, searched from several starting structures in PBEsol, corrected for its size, and set against HSE06's band edges, with the energies from a larger supercell of 256 atoms", "program": "VASP 6.6.1, with our DFT code for the band edges and the permittivity, and pydefect 0.10.1 for the correction", "known_error": "This sort of defect wasn't checked systematically, but donors' levels deeper than 0.1 eV were 0.4 eV from measured ones on average, and anion vacancies' 0.6 eV; formation energies were 0.5 eV off for Schottky and Frenkel pairs, nearly all in halides, and a like calculation of neutral oxygen vacancies was 0.8 eV off; those tests had no larger supercell. None of our checks against measurement used the larger supercell that is used here, or its k-point."}, "notes": ["Where Pt has a partly filled d or f shell, its levels are less sure, since r²SCAN misplaces such a shell."], "caution": "Some of these results are doubtful; see the notes after them.", "values": {"host_band_gap_eV": 1.15, "stable_charges": null, "transition_levels": [{"charges": "+2/+1", "above_valence_band_eV": null, "below_conduction_band_eV": null}, {"charges": "+1/0", "above_valence_band_eV": null, "below_conduction_band_eV": null}, {"charges": "0/-1", "above_valence_band_eV": 1.02, "below_conduction_band_eV": 0.12}], "formation_energy_with_fermi_level_at_valence_band_top_eV": {"+2": null, "+1": null, "0": 1.81, "-1": 2.83, "-2": 4.1}, "formation_energy_with_fermi_level_in_mid_gap_eV": 1.81, "growth_for_these_energies": {"favours_the_defect": "most", "chemical_potentials_from_elements_at_0_K_eV": {"Pt": -1.38, "Si": 0.0}, "in_equilibrium_with": ["solid PtSi from the Materials Project"]}, "unpaired_electrons": {"+2": 0, "+1": 1, "0": 0, "-1": 1}}, "measured": ["Measured on Si (Fd-3m): defect level above the valence band 0.42 eV (for Pt, acceptor).", "Measured on Si (Fd-3m): defect level above the valence band 0.92 eV (for Pt, acceptor, upper of two levels).", "Measured on Si (Fd-3m): defect level below the conduction band 0.21 eV (for Pt, acceptor).", "Measured on Si (Fd-3m): defect level below the conduction band 0.23 eV (for Pt, acceptor, -/0, substitutional)."], "structure": {"origin_choice": 2, "cell": {"a": 5.444}, "sites": [["Si", "8a", 0.125, 0.125, 0.125]], "relaxed_in": "r²SCAN", "starting_structure": "a measured one from the Crystallography Open Database"}, "ground_state": {"method": "r²SCAN", "program": "our DFT code", "energy_above_hull_meV_per_atom": 0, "magnetic_order": "none"}, "notes_on_the_results": {"notes": ["Charges from +2 to −2 were calculated, in a supercell of 54 atoms whose images lie 11.5 Å apart. There, at one mean-value k-point, away from Γ, VASP relaxed 15 defect structures with PBEsol, and then, with r²SCAN, the best at each charge that the defect held. A relaxation stops, often at its first step in the second functional, once it is predicted to gain under 4 meV more in the first or 8 meV in the second, and that gain is counted. One that runs out of steps may have up to 50 meV left. The size correction (after Kumagai and Oba) uses a static permittivity of 11.7.", "Aligned by the mean electrostatic potential, HSE06's valence-band top lies 0.27 eV below r²SCAN's, and its conduction-band bottom 0.09 eV above r²SCAN's, whose gap is 0.79 eV with the supercell's settings. Unless it is said below, a deep level stays put while those edges move, so its depth changes by that edge's shift.", "With r²SCAN, VASP also relaxed the states that come within 1 eV of being stable in a larger supercell, of 256 atoms whose images lie 18.9 Å apart, and corrected them likewise. That changed their energies by −0.28 eV at +2, +0.17 eV at +1, +0.48 eV at 0, +0.46 eV at −1 and +0.29 eV at −2. That cell is body-centred cubic, and its one k-point, the zone's corner P, at (¼, ¼, ¼), keeps the whole symmetry of a tetrahedral site. The first cell's k-point doesn't, and so it splits degenerate levels, and can lower a defect's energy and distort it falsely. So a distortion that is described here may be partly or wholly false. The results include those changes, while the structures and the energy of any state that wasn't run there are the first cell's. Counting from the valence-band top, the first cell alone gave (+1/0) at 0.22 eV; (0/−1) at 1.05 eV. Not all of that is settled. A still larger cell might move (+1/0) and the formation energy by up to as much again, either way.", "So near a band edge, and at so high a charge, (+2/+1) may not lie in the gap at all, given the error of the correction for the cell's size. That leaves the list of stable charges and the level (+2/+1) unsettled.", "At a charge of 0, it has 4 Si at 2.30 to 2.35 Å, where Si had 4 Si at 2.36 Å. At a charge of −1, with one unpaired electron and 42% of the atoms' spin on one Pt, it has 4 Si at 2.31 Å, where Si had 4 Si at 2.36 Å. At a charge of +1, with one unpaired electron and 54% of the atoms' spin on one Pt and one Si, it has 4 Si at 2.35 Å, where Si had 4 Si at 2.36 Å. At a charge of +2, it has 4 Si at 2.37 Å, where Si had 4 Si at 2.36 Å.", "No figures are given for its capture of an electron at a charge of +1, since the atoms' relaxation between the two charges was calculated only in the first supercell, whose k-point can distort them falsely.", "This method gives each carrier all of its band edge's move from r²SCAN to HSE06, or none of it, though a carrier may really take a part. Carriers that several atoms near the defect share, or that spread widely only in the larger supercell, are given none, which may leave the calculated state too low at a charge of +2 and +1. So the energy at a charge of +2 or +1 turns on that, and isn't settled. That leaves the list of stable charges and the levels (+2/+1) and (+1/0) unsettled.", "These numbers aren't settled, and are only for information. The charges that came out stable are +2, +1, 0 and −1. With the Fermi level at the valence-band top, the formation energy came out at 1.04 eV at a charge of +2 and 1.27 eV at +1. Counted from the valence-band top, the runs put the level (+2/+1) at 0.23 eV and the level (+1/0) at 0.53 eV.", "At a charge of −2, where it isn't stable, the last carriers may be the band's own, which only so small a cell holds near the defect. At a charge of 0 the larger supercell changed the energy by far more than is usual, which may come from the first cell's k-point or from a change of structure, so the energies and levels there are less sure. Only the nearest neighbours are listed, so longer bonds may be left out.", "The remaining notes are on the crystal's structure and ground state.", "At its size, the gap in r²SCAN is typically 20 to 40% too narrow, by our tests, and can be under half the real one."]}, "run_times": {"this_property": ["Our DFT code, r²SCAN single point (2 atoms, 6×6×6 k-mesh): 5 s on 4 vCPUs (Intel Xeon).", "Our DFT code, HSE06 single point with band energies (2 atoms, 7×7×7 k-mesh, bands at 3 k-points): 4 s on 16 vCPUs (Intel Xeon).", "Our DFT code, r²SCAN single point with band energies (2 atoms, 432 k-points, bands at 4 k-points): 5 s on 4 vCPUs (Intel Xeon).", "Our DFT code, r²SCAN DFPT Γ-point phonons, permittivity and Born charges with their ground state (2 atoms, 7×7×7 k-mesh, 12×12×12 k-mesh for the density and further k-points of its own for the field's response): 14 s on 4 vCPUs (Intel Xeon).", "pydefect, finite-size charge corrections, 23 runs: 2 to 5 s each on 4 vCPUs, summing to 58 s.", "Its runs, timed or not, include those on the perfect crystal, and any on an element, but not those behind its hull of competing phases."]}}